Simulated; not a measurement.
{"formula": "Cs2SnP2Se6", "space_group": "P2_1/c", "property": "relaxed structure and ground state", "method": {"name": "r²SCAN0", "program": "dft", "in_general": "The crystal is relaxed with density functional theory in a plane-wave PAW code, using r²SCAN0, a hybrid of r²SCAN with a quarter of exact exchange, with spin. DFT starts from a learned potential's guess (PET-MAD or PET-OMat) where that lies near the starting structure, and from the starting structure too where the guess goes far. A few collinear magnetic orders are tried wherever a moment survives, and the relaxation keeps the starting symmetry unless such an order lowers it. All this is at 0 K, for perfectly ordered crystals, without zero-point energy, spin–orbit coupling, a Hubbard U or long-range dispersion forces. Here r²SCAN relaxes each crystal first and searches its magnetic orders. r²SCAN0 then relaxes it again on a coarser k-mesh, and its energy is corrected to the usual mesh by the change that r²SCAN shows between the two. In HSE06, where we tested it, that leaves an error of about 2 meV per atom in an insulator, and up to 20 in a metal. Where both functionals give a crystal no moments and a gap of over 0.15 eV, and r²SCAN shows that the coarser mesh displaces its structure, that is corrected in the same way.", "caveats": ["r²SCAN0 is meant for wide gaps. In our tests, those that it put under 5 eV were 0.8 eV too wide on average."]}, "values": {"volume_Å3_per_atom": 34.57, "density_g_per_cm3": 4.02, "formation_energy_eV_per_atom": -0.758, "band_gap_eV": 3.79, "least_direct_gap_eV": 3.79, "magnetic_order": "none"}, "structure": {"cell": {"a": 10.206, "b": 12.98, "c": 11.519, "beta": 94.63}, "sites": [["Cs", "4e", 0.1159, 0.1637, 0.1071], ["Cs", "4e", 0.341, 0.6559, 0.8382], ["Sn", "4e", 0.2858, 0.0266, 0.7248], ["P", "4e", 0.0131, 0.04, 0.4146], ["P", "4e", 0.4653, 0.5767, 0.4637], ["Se", "4e", -0.0051, 0.5795, 0.7801], ["Se", "4e", 0.1589, 0.6417, 0.1119], ["Se", "4e", 0.1977, 0.1177, 0.4271], ["Se", "4e", 0.2498, 0.5567, 0.4377], ["Se", "4e", 0.4726, 0.1954, 0.9166], ["Se", "4e", 0.4624, 0.0918, 0.2075]], "relaxed_in": "r²SCAN0", "starting_structure": "a measured one from the Crystallography Open Database", "before_relaxation": {"space_group": "P2_1/c", "cell": {"a": 10.23, "b": 12.99, "c": 10.95, "beta": 94.53}, "sites": [["Cs", "4e", 0.114, 0.1658, 0.0978], ["Cs", "4e", 0.3426, 0.6563, 0.8407], ["Sn", "4e", 0.2774, 0.0184, 0.7303], ["P", "4e", 0.022, 0.0396, 0.4123], ["P", "4e", 0.4707, 0.5792, 0.4663], ["Se", "4e", 0.0004, 0.5792, 0.7695], ["Se", "4e", 0.1366, 0.6526, 0.1178], ["Se", "4e", 0.2126, 0.1068, 0.4346], ["Se", "4e", 0.2551, 0.5718, 0.4591], ["Se", "4e", 0.4426, 0.1911, 0.9076], ["Se", "4e", 0.4643, 0.094, 0.217]]}}, "measured": ["Measured at 293 K: a = 10.230 Å, b = 12.990 Å, c = 10.950 Å and β = 94.53° (Haynes et al., Journal of the American Chemical Society, 2017; COD 4131436). The relaxed volume is 4.8% larger. In the measured cell, the relaxed fractional coordinates put the farthest atom 0.32 Å from its measured place. One Cs atom's nearest Sn in the measured crystal lies at 4.40 Å, and in the relaxed one those two lie 4.28 Å apart. Either the calculation or the measurement may be at fault, since published coordinates are often much less sure than the cell."], "notes_on_the_results": {"notes": ["Relaxed Cs₂SnP₂Se₆: space group P2_1/c, 44 atoms in the primitive cell, 34.57 Å³ per atom, 4.02 g/cm³", "Neighbours: Cs1 has 10 Se at 3.65 to 4.46 Å [1 more Se at 4.64 Å]. Cs2 has 9 Se at 3.66 to 4.05 Å [1 more Se at 4.81 Å]. Sn has 4 Se at 2.73 to 3.04 Å [SnSe₄, all to one side, with angles of 75 to 158°; 1 more Se at 3.56 Å]. P1 and P2 have 3 Se at 2.13 to 2.21 Å and 1 P at 2.25 to 2.26 Å. Se1, Se4 and Se6 have 1 P at 2.17 to 2.21 Å, 1 Sn at 2.73 to 3.04 Å (P–Se–Sn 81 to 88°) and 3 Cs at 3.68 to 4.03 Å. Se2 has 1 P at 2.20 Å, 1 Sn at 2.80 Å (P–Se–Sn 86°) and 4 Cs at 3.79 to 4.46 Å. Se3 has 1 P at 2.13 Å and 3 Cs (1 at 3.65, 1 at 3.76 and 1 at 4.00 Å). Se5 has 1 P at 2.13 Å and 3 Cs (1 at 3.66, 1 at 3.80 and 1 at 4.42 Å). The shortest Cs–P distance is 3.93 Å.", "Formation energy: −0.758 eV per atom, from bcc Cs (space group Im-3m), grey Sn (space group Fd-3m), black P (space group Cmce; measured enthalpies usually start from red P or else from white P, which lies higher) and trigonal Se (space group P3_121).", "Magnetism: no moments.", "r²SCAN had relaxed the crystal to 34.68 Å³ per atom.", "Band gap (r²SCAN0): 3.79 eV, direct, at Γ. On this structure r²SCAN's gap is 2.41 eV, and direct. r²SCAN0 is meant for wide gaps. In our tests, those that it put under 5 eV were 0.8 eV too wide on average."]}, "run_times": {"this_calculation": ["The learned potential PET-MAD, first guess at the structure, which DFT may not use (44 atoms): 12 s on 4 vCPUs (AMD EPYC).", "r²SCAN single point, 3 runs (44 atoms): from 24 s to 33 s (both of those: 36 k-points) on 16 vCPUs (AMD EPYC), summing to 90 s.", "r²SCAN single point (44 atoms, 4 k-points): 25 s on 4 vCPUs (AMD EPYC).", "r²SCAN relaxation (44 atoms, 8 k-points, 9 steps): 70 s on 16 vCPUs (AMD EPYC).", "r²SCAN0 relaxation (44 atoms, 4 k-points, 9 steps): 2.4 min on 32 vCPUs (AMD EPYC).", "r²SCAN single point with band energies, 3 runs (44 atoms, 8 k-points): from 18 s (bands at 11 k-points) to 46 s (bands at 39 k-points) on 16 vCPUs, summing to 99 s.", "r²SCAN0 single point with band energies (44 atoms, 4 k-points, bands at 1 k-point): 67 s on 32 vCPUs (AMD EPYC).", "Together these used 3.1 vCPU-hours."]}}